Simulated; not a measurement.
{"formula": "BaGaAlTe4", "space_group": "P4/nbm", "property": "effective masses", "method": {"name": "r²SCAN+rVV10 without spin–orbit coupling or phonons, as the bare bands' conductivity masses, averaged over each edge's carriers at 300 K", "program": "The DFT code and BoltzTraP2 26.3.1", "known_error": "In our tests against HSE06 with spin–orbit coupling, r²SCAN's mean masses were 8% off for the electrons of 12 semiconductors and 13% off for the holes of nine, which were mostly too light."}, "notes": ["A carrier's mass is the harmonic mean over directions.", "The distance to the next band is the least at one k-point, among the states within 0.1 eV of the edge.", "Spin–orbit coupling on its heavy atoms can change the masses markedly.", "The remaining notes are on the crystal's structure and ground state.", "The gap in r²SCAN+rVV10 is typically 20 to 30% too narrow, by our tests.", "With spin–orbit coupling a gap in r²SCAN+rVV10 is usually too narrow, so it needn't be nearer the real one than the gap without."], "structure": {"origin_choice": 2, "cell": {"a": 8.511, "c": 6.724}, "sites": [["Ba", "2a", 0.25, 0.25, 0], ["Ga", "2c", 0.75, 0.25, 0], ["Al", "2d", 0.75, 0.25, 0.5], ["Te", "8m", 0.0812, 0.9188, 0.2525]], "relaxed_in": "r²SCAN+rVV10", "starting_structure": "a calculated one, made by putting other elements into a structure from the Materials Project or the Crystallography Open Database and relaxing it with the learned potential PET-OMat"}, "values": {"electron_mass_mₑ": 0.28, "electron_masses_by_direction_mₑ": {"in the ab plane": 0.29, "along c": 0.26}, "electron_density_of_states_mass_mₑ": 0.28, "effective_density_of_conduction_states_at_300_K_per_cm3": 3.6e+18, "conduction_bottom_at": "Γ", "distance_to_the_next_conduction_band_eV": 1.59, "hole_mass_mₑ": 0.8, "hole_masses_by_direction_mₑ": {"in the ab plane": 0.79, "along c": 0.83}, "hole_density_of_states_mass_mₑ": 2.8, "effective_density_of_valence_states_at_300_K_per_cm3": 1.2e+20, "valence_top_at": "Γ", "distance_to_the_next_valence_band_eV": 0.0}, "ground_state": {"method": "r²SCAN+rVV10", "program": "dft", "energy_above_hull_meV_per_atom": 0, "magnetic_order": "none"}, "run_times": {"this_property": ["r²SCAN+rVV10 single point with band energies, 6 runs (14 atoms, 24 k-points): from 11 s (bands at 20 k-points) to 40 s (bands at 251 k-points) on 16 vCPUs (AMD EPYC), summing to 2.6 min.", "BoltzTraP2, band interpolation and Boltzmann transport (14 atoms, 5 bands, 580 irreducible k-points): 8 s on 4 vCPUs (Intel Xeon).", "Together these used 42 vCPU-minutes."]}}